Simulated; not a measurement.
{"formula": "YbZn", "space_group": "Pm-3m", "property": "plasma frequency and Fermi velocity", "method": {"name": "r²SCAN", "program": "The DFT code and BoltzTraP2 26.3.1", "known_error": "In our tests on 28 metals, its plasma frequencies missed the measured ones by 13% in the median and were mostly too high, most of all in the magnets Fe and FeSn, at 1.7 and 2.6 times the measured."}, "notes": ["BoltzTraP2 interpolated the bands from 385 irreducible k-points. The sums over the Fermi surface are at 300 K, without spin–orbit coupling. The plasma frequency is Drude's, unscreened. All electrons are taken to have one mean free path λ, which isn't calculated. Correlations that make electrons heavier are left out.", "The remaining notes are on the crystal's structure and ground state.", "r²SCAN binds trivalent Yb too weakly, by about 0.6 eV for each Yb atom beyond its usual error, and divalent YbCl₂ by 0.4, in our tests against measurement. It also puts Yb's filled 4f levels too high, which narrows the gap of a compound of divalent Yb or closes it."], "caution": "The crystal's structure or ground state is in some doubt; see the notes after the results.", "values": {"plasma_frequency_eV": 4.52, "rms_fermi_velocity_1e5_m_per_s": 4.6, "resistivity_times_mean_free_path_1e-16_ohm_m2": 12.3}, "structure": {"cell": {"a": 3.545}, "sites": [["Yb", "1a", 0, 0, 0], ["Zn", "1b", 0.5, 0.5, 0.5]], "relaxed_in": "r²SCAN", "starting_structure": "a measured one from the Crystallography Open Database"}, "ground_state": {"method": "r²SCAN", "program": "dft", "energy_above_hull_meV_per_atom": 0, "magnetic_order": "none"}, "notes_on_the_results": {"notes": ["On their own k-mesh, these sums have 0.82 states per eV and atom at the Fermi level.", "The remaining notes are on the crystal's structure and ground state.", "Its volume ends 7% smaller than in the measured structure from which it began, which is beyond the usual error.", "Learned potentials relaxed some other structures of this formula and put them higher, and DFT didn't calculate them, so one may still be lower.", "Spin–orbit coupling takes the ground state's density of states at the Fermi level from 0.87 to 1.59 per eV per atom. So large a change may come from a sharp peak, and is then unreliable."]}, "run_times": {"this_property": ["r²SCAN single point with band energies, 5 runs (2 atoms, 11×11×11 k-mesh): from 8 s (bands at 385 k-points) to 16 s (bands at 320 k-points) on 4 vCPUs, summing to 52 s.", "BoltzTraP2, band interpolation and Boltzmann transport, 3 runs (2 atoms, 9 bands): from 29 s (70 irreducible k-points) to 30 s (385 irreducible k-points) on 4 vCPUs (Intel Xeon), summing to 88 s.", "Together these used 9.3 vCPU-minutes."]}}